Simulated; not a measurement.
{"layers_of": "CHC", "formula": "C2H", "series": "Only the coverage changes.", "face": "tetragonal MoSi₂(112)", "about": "Part of a network of reactions for the thermal atomic layer deposition of MoSi2 on itself. The slab was cut from the crystal at rev-vdW-DF2's lattice (a = 3.215, c = 7.867 Å), and is 8.3 Å thick, with its lowest 57% of atoms held and Si outermost. In rev-vdW-DF2 it had the lowest surface energy of 19 endings of 9 low-index faces that aren't polar, each in its smallest cell, at chemical potentials midway between those of the film's equilibria with its two neighbouring solids. In rev-vdW-DF2's tests of this slab with Cl, CO and an adatom, a finer k-mesh than the energies' moved an energy of adsorption by up to 0.02 eV (1.8%), a wider cell (where the site was the same) by 0.03 eV (2.3%), and more held layers by 0.09 eV (7.4%), where the percentages are of those energies' mean size. Its outer atoms shift off their symmetric places, in patterns that lie within 0.02 eV a cell of one another. The film is taken to be this form of the crystal, though it may grow in another, or be amorphous.", "method": "Plane-wave PAW DFT in our DFT code. rev-vdW-DF2 made the structures and vibrations, from starts that learned potentials proposed, and r²SCAN+rVV10, optB88-vdW and RPBE are single points on those structures. optB88-vdW is close kin to rev-vdW-DF2, so their agreement shows little. RPBE has no dispersion, so it binds large fragments too weakly, to the slab and to each other. A star marks what is adsorbed. Energies are electronic, with no zero-point energy unless they say so. PET-MAD ran with D3 dispersion. The slab is Mo24Si60, with its lowest 48 atoms held, in a cell of 1.24 nm² by 27.5 Å, with a dipole correction. Its k-mesh is 2×2 shifted for structures and 3×3 for energies, which are extrapolated from a Gaussian smearing of 0.2 eV. Each energy had a search for lower electronic states. rev-vdW-DF2's also tested for a magnet, and the other methods have spin only where it found one. Each layer is the lowest that was found with every copy whole and touching the slab, and with no atom of the slab over about 1.8 Å from its site. It has to repeat with the cell, so an order that doesn't fit is missed. Copies may not come within bonding distance, of about 1.25 single bonds, except by metal, Si or B atoms, or as bare P. Nothing here tests a layer against breaking up, or against a compound of the film.", "known_errors": ["Against 9 binding energies of H, O and small molecules on Ru, Rh and Ir, derived from measurements, the mean absolute error was 0.33 eV (29% of the mean size) in rev-vdW-DF2, 0.49 (43%) in r²SCAN+rVV10, 0.33 (29%) in optB88-vdW and 0.29 (25%) in RPBE. In rev-vdW-DF2, all of them were too strong. RPBE's error is mostly that of NH₃ and two alkanes, which it binds too weakly or not at all. In rev-vdW-DF2, 7 differences between them of over 0.2 eV (0.61 on average) were 25% off, and 100% had the right sign. So rev-vdW-DF2 missed our pass mark (0.2 eV and 25%, with differences under 50% off and 85% right in sign). Trends between faces are barely tested. No measured case had a halogen, a precursor or a large ligand, or was on Mo or a compound.", "Against the 7 densest layers seen in vacuum on Ru and Rh, the mean absolute error was 0.10 of a layer (17% of the mean size) in rev-vdW-DF2, 0.14 (23%) in r²SCAN+rVV10, 0.10 (17%) in optB88-vdW and 0.08 (14%) in RPBE. Ours end where one more molecule binds by under 30 kT, partly at assumed temperatures, and Cl's and Br's were 56% and 31% too dense in rev-vdW-DF2, though slow sticking may limit the measured ones. Against 2 measured falls of binding with coverage on Ru, the mean absolute error was 0.18 eV (41% of the mean size) in rev-vdW-DF2, 0.15 (34%) in r²SCAN+rVV10, 0.18 (40%) in optB88-vdW and 0.07 (16%) in RPBE. So rev-vdW-DF2 met our pass mark (20% in the layers, and 0.2 eV and 50% in the falls). No measured case was of a large ligand, or on Mo or a compound.", "For 42 random fragments and faces, a search twice as long from another seed differed by 0.010 eV a copy on average over 216 counts (4% of their mean change with coverage), and 0.24 at worst, where no atom of the slab had moved by over 0.8 Å. Where one had, it was 0.037 eV a copy on average over 69 counts (11% of their mean change with coverage), and 0.23 at worst.", "In 54 random cases with no spin in the narrower cells, VASP's r²SCAN+rVV10 gave the changes in a copy's mean energy with coverage within 0.011 eV of this program's on average (2.4% of their mean size), and 0.05 eV at worst."], "search": "At each count the learned potential PET-MAD began 48 to 112 relaxations, of ordered and random arrangements and of changes to the lowest. Another learned potential also ranked the lowest, with short anneals. DFT relaxed up to 4 of each count, and a lower one may exist.", "reaction": "2 CH4(g) → CHC* + 3.5 H2(g)", "how_to_read": "A further copy's energy is the mean for those added since the row before. Structures have z from the clean slab's highest atom. Distances between copies leave out H. Only the last listed copy vibrates, with everything else still, and it needn't be a typical one.", "clean_face_in_rev-vdW-DF2": {"sides_Å": [[12.86, 0.0], [-3.22, 9.64]], "repeats_of_its_smallest_cell": 6, "work_function_eV": 4.58, "highest_atoms_Å": "Si 4.80 4.79 -1.60; Si 8.02 1.57 -1.60; Si 11.23 4.79 -1.60; Si 1.59 1.57 -1.60; Si 1.59 8.00 -1.60; Si 8.01 8.00 -1.60; Mo 7.24 4.02 -1.16; Mo 10.45 0.81 -1.16; Mo 0.81 4.02 -1.16; Mo 4.02 0.81 -1.16; Mo 4.02 7.24 -1.16; Mo -2.41 7.24 -1.16; Si 6.43 6.37 -0.47; Si 9.65 3.15 -0.47; Si 0.00 6.37 -0.47; Si 3.22 3.15 -0.47; Si 3.21 9.58 -0.47; Si 9.64 9.58 -0.47; Si 5.81 2.31 0.00; Si 5.81 8.74 0.00; Si -0.62 2.31 0.00; Si -0.62 8.74 0.00; Si 2.60 5.52 0.00; Si 9.03 5.52 0.00"}, "layers": [{"copies": 1, "per_nm²": 0.8, "each_further_copy_eV": {"rev-vdW-DF2": 2.4, "r²SCAN+rVV10": 2.64, "optB88-vdW": 2.39, "RPBE": 3.05, "range": "0.66 eV, 25% of their mean size (0.25 eV without RPBE)", "signs": "agree"}, "in_rev-vdW-DF2": {"copies_by_their_bonds": {"C to 1 Mo and 1 Si; C to 1 Mo and 2 Si": 1}, "bonds_to_the_slab_Å": {"C–Mo": "2.24 to 2.31", "C–Si": "1.87 to 1.93"}, "mean_bader_charge_e": -2.28, "work_function_eV": 4.55, "largest_move_of_a_slab_atom_Å": 0.83, "the_last_copy's_wavenumbers_cm-1": "334 456 491 564 635 772 1117 1141 3004", "structure_Å": "C -2.49 8.42 0.65; C -2.94 7.09 1.01; H -2.30 6.48 1.65"}}, {"copies": 3, "per_nm²": 2.4, "mean_of_all_copies_eV": {"rev-vdW-DF2": 2.57, "r²SCAN+rVV10": 2.85, "optB88-vdW": 2.55, "RPBE": 3.23}, "in_rev-vdW-DF2": {"copies_by_their_bonds": {"C to 1 Mo and 1 Si; C to 1 Mo and 2 Si": 3}, "bonds_to_the_slab_Å": {"C–Mo": "2.25 to 2.34", "C–Si": "1.85 to 1.93"}, "to_the_nearest_other_copy_Å": "3.39 to 4.16", "mean_bader_charge_e": -2.31, "work_function_eV": 4.55, "largest_move_of_a_slab_atom_Å": 0.96, "the_last_copy's_wavenumbers_cm-1": "322 436 489 556 667 788 1084 1148 3008", "structure_Å": "C -2.49 8.43 0.65; C -2.94 7.10 1.00; H -2.29 6.49 1.65; C 1.98 3.98 0.72; C 0.65 3.60 1.11; H 0.09 4.31 1.74; C 10.49 2.11 0.64; C 9.97 0.81 1.05; H 10.58 0.20 1.72"}}, {"copies": 6, "per_nm²": 4.8, "mean_of_all_copies_eV": {"rev-vdW-DF2": 2.9, "r²SCAN+rVV10": 3.23, "optB88-vdW": 2.86, "RPBE": 3.6}, "in_rev-vdW-DF2": {"copies_by_their_bonds": {"C to 1 Mo and 1 Si; C to 1 Mo and 2 Si": 5, "C to 1 Si; C to 2 Si": 1}, "bonds_to_the_slab_Å": {"C–Mo": "2.28 to 2.43", "C–Si": "1.84 to 1.94"}, "to_the_nearest_other_copy_Å": "2.98 to 3.49", "mean_bader_charge_e": -2.29, "work_function_eV": 4.52, "largest_move_of_a_slab_atom_Å": 1.24, "the_last_copy_is_bonded": "C to 1 Si; C to 2 Si", "the_last_copy's_wavenumbers_cm-1": "252 339 413 583 701 769 1126 1458 2986", "structure_Å": "C 2.05 4.19 0.69; C 0.74 3.76 1.11; H 0.18 4.46 1.76; C -2.49 8.49 0.72; C -2.68 7.10 1.10; H -1.85 6.66 1.68; C 4.03 8.55 0.74; C 3.96 7.20 1.24; H 4.83 6.81 1.78; C 7.18 5.40 0.58; C 6.74 4.10 1.05; H 7.37 3.56 1.77; C 10.60 2.24 0.63; C 10.03 1.04 1.19; H 10.64 0.45 1.89; C 0.94 6.94 0.85; C 0.51 8.04 1.51; H 1.04 8.47 2.38"}}, {"copies": 7, "per_nm²": 5.6, "mean_of_all_copies_eV": {"rev-vdW-DF2": 2.92, "r²SCAN+rVV10": 3.25, "optB88-vdW": 2.86, "RPBE": 3.66}, "in_rev-vdW-DF2": {"copies_by_their_bonds": {"C to 1 Mo and 1 Si; C to 1 Mo and 2 Si": 5, "C to 1 Si; C to 2 Si": 2}, "bonds_to_the_slab_Å": {"C–Mo": "2.28 to 2.50", "C–Si": "1.83 to 1.90"}, "to_the_nearest_other_copy_Å": "2.88 to 3.15", "mean_bader_charge_e": -2.27, "work_function_eV": 4.47, "largest_move_of_a_slab_atom_Å": 1.17, "the_last_copy_is_bonded": "C to 1 Mo and 1 Si; C to 1 Mo and 2 Si", "the_last_copy's_wavenumbers_cm-1": "244 380 510 578 736 845 1074 1135 2979", "structure_Å": "C 4.05 8.51 0.72; C 3.84 7.18 1.24; H 4.69 6.71 1.76; C -2.39 8.79 0.61; C -2.67 7.54 1.23; H -1.83 7.17 1.85; C 7.39 5.45 0.63; C 6.84 4.25 1.18; H 7.45 3.69 1.91; C 10.65 3.60 0.82; C 10.30 4.69 1.56; H 10.91 4.98 2.43; C 0.82 7.03 0.83; C 0.60 8.23 1.42; H 1.31 8.58 2.18; C 1.98 4.32 0.77; C 0.66 3.95 1.16; H 0.11 4.70 1.74; C 3.38 1.53 0.86; C 4.82 1.63 1.02; H 5.35 0.97 1.71"}}, {"copies": 9, "per_nm²": 7.3, "mean_of_all_copies_eV": {"rev-vdW-DF2": 3.04, "r²SCAN+rVV10": 3.36, "optB88-vdW": 2.99, "RPBE": 3.81}, "in_rev-vdW-DF2": {"copies_by_their_bonds": {"C to 1 Mo and 1 Si; C to 1 Mo and 2 Si": 5, "C to 1 Si; C to 2 Si": 2, "C to 1 Mo and 3 Si; C to 2 Si": 1, "C to 1 Mo and 2 Si; C to 1 Mo and 3 Si": 1}, "bonds_to_the_slab_Å": {"C–Mo": "2.17 to 2.52", "C–Si": "1.82 to 2.41"}, "to_the_nearest_other_copy_Å": "2.73 to 2.98", "mean_bader_charge_e": -2.36, "work_function_eV": 4.19, "largest_move_of_a_slab_atom_Å": 1.04, "the_last_copy_is_bonded": "C to 1 Mo and 2 Si; C to 1 Mo and 3 Si", "the_last_copy's_wavenumbers_cm-1": "399 440 511 606 657 830 972 1074 2904", "structure_Å": "C 3.90 8.54 0.80; C 3.82 7.18 1.25; H 4.66 6.79 1.85; C -2.21 8.75 0.68; C -2.49 7.47 1.24; H -1.64 7.06 1.81; C 7.49 5.38 0.70; C 7.24 4.12 1.27; H 8.07 3.69 1.85; C 10.82 3.55 0.82; C 10.45 4.61 1.59; H 11.03 4.89 2.48; C 0.86 7.04 0.81; C 0.69 8.21 1.50; H 1.39 8.44 2.32; C 2.08 4.32 0.69; C 0.80 3.93 1.18; H 0.26 4.68 1.77; C 3.32 1.58 0.86; C 4.72 1.59 1.07; H 5.15 0.84 1.75; C 7.91 8.70 -0.07; C 7.05 8.06 0.91; H 7.40 7.70 1.88; C 7.45 1.65 0.01; C 8.85 1.37 0.56; H 9.12 1.72 1.58"}}, {"copies": 10, "per_nm²": 8.1, "mean_of_all_copies_eV": {"rev-vdW-DF2": 3.1, "r²SCAN+rVV10": 3.42, "optB88-vdW": 3.05, "RPBE": 3.89}, "in_rev-vdW-DF2": {"copies_by_their_bonds": {"C to 1 Mo and 1 Si; C to 1 Mo and 2 Si": 4, "C to 1 Si; C to 2 Si": 2, "C to 1 Mo and 2 Si; C to 2 Si": 1, "C to 1 Mo and 2 Si; C to 1 Mo and 3 Si": 1, "C to 1 Mo and 2 Si (×2)": 1, "C to 2 Mo and 2 Si; C to 2 Si": 1}, "bonds_to_the_slab_Å": {"C–Mo": "2.28 to 2.63", "C–Si": "1.82 to 2.33"}, "to_the_nearest_other_copy_Å": "2.70 to 2.94", "mean_bader_charge_e": -2.42, "work_function_eV": 4.12, "largest_move_of_a_slab_atom_Å": 1.16, "the_last_copy_is_bonded": "C to 2 Mo and 2 Si; C to 2 Si", "the_last_copy's_wavenumbers_cm-1": "378 434 563 644 706 881 1102 1150 2867", "structure_Å": "C 8.03 8.53 -0.10; C 7.07 7.94 0.86; H 7.39 7.67 1.88; C -2.15 8.74 0.76; C -2.39 7.46 1.33; H -1.51 7.09 1.88; C 2.00 4.19 0.73; C 0.69 3.86 1.14; H 0.14 4.63 1.70; C 10.82 3.49 0.84; C 10.61 4.54 1.67; H 11.26 4.71 2.54; C 7.49 1.60 0.00; C 8.90 1.30 0.55; H 9.16 1.62 1.57; C 3.52 1.39 1.17; C 4.97 1.23 1.19; H 5.34 0.38 1.78; C 0.88 6.97 0.80; C 0.69 8.06 1.59; H 1.36 8.22 2.45; C 7.79 5.26 0.83; C 7.56 3.96 1.31; H 8.43 3.52 1.83; C 3.94 8.47 0.73; C 3.79 7.13 1.21; H 4.65 6.71 1.74; C 5.24 4.97 -0.15; C 4.76 3.99 0.82; H 4.52 4.37 1.84"}}, {"copies": 12, "per_nm²": 9.7, "mean_of_all_copies_eV": {"rev-vdW-DF2": 3.27, "r²SCAN+rVV10": 3.6, "optB88-vdW": 3.2, "RPBE": 4.03}, "in_rev-vdW-DF2": {"copies_by_their_bonds": {"C to 1 Mo and 1 Si; C to 1 Mo and 2 Si": 3, "C to 1 Si; C to 2 Si": 2, "C to 1 Mo and 2 Si (×2)": 1, "C to 1 Si": 1, "C to 1 Mo and 2 Si; C to 2 Si": 1, "C to 1 Mo and 2 Si; C to 1 Mo and 3 Si": 1, "C to 1 Mo and 3 Si; C to 2 Si": 1, "C to 2 Mo and 2 Si; C to 2 Si": 1, "C to 1 Mo and 1 Si; C to 1 Si": 1}, "bonds_to_the_slab_Å": {"C–Mo": "2.25 to 2.52", "C–Si": "1.80 to 2.42"}, "to_the_nearest_other_copy_Å": "2.74 to 2.99", "mean_bader_charge_e": -2.28, "work_function_eV": 3.77, "largest_move_of_a_slab_atom_Å": 1.46, "the_last_copy_is_bonded": "C to 1 Mo and 1 Si; C to 1 Si", "the_last_copy's_wavenumbers_cm-1": "288 314 405 512 625 722 1094 1378 2985", "structure_Å": "C 12.38 1.25 0.83; C 12.26 1.45 2.16; H 12.32 0.82 3.05; C 4.29 8.58 0.67; C 4.00 7.29 1.22; H 4.84 6.81 1.76; C 3.53 1.32 1.23; C 4.98 1.15 1.27; H 5.34 0.26 1.81; C 6.32 9.32 2.78; C 6.45 9.28 3.99; H 6.58 9.24 5.05; C 5.25 4.87 -0.16; C 4.85 3.93 0.88; H 4.64 4.36 1.88; C 0.99 7.02 0.90; C 0.68 8.06 1.70; H 1.28 8.25 2.60; C 2.14 4.32 0.79; C 0.84 4.20 1.29; H 0.42 5.13 1.70; C -2.17 8.47 0.77; C -2.51 7.22 1.33; H -1.71 6.71 1.90; C 7.49 1.77 -0.01; C 8.90 1.59 0.57; H 9.08 2.04 1.57; C 7.57 8.65 0.12; C 7.34 7.29 0.73; H 6.91 7.26 1.76; C 11.54 5.06 -0.21; C 10.89 4.11 0.75; H 10.36 4.54 1.62; C 8.03 4.54 0.95; C 7.46 3.85 1.97; H 7.57 4.10 3.04"}}, {"copies": 15, "per_nm²": 12.1, "mean_of_all_copies_eV": {"rev-vdW-DF2": 3.61, "r²SCAN+rVV10": 3.96, "optB88-vdW": 3.52, "RPBE": 4.28}, "in_rev-vdW-DF2": {"copies_by_their_bonds": {"C to 1 Si": 6, "C to 2 Mo and 2 Si; C to 2 Si": 3, "C to 1 Mo and 1 Si; C to 1 Mo and 2 Si": 2, "C to 1 Mo and 2 Si; C to 2 Si": 1, "C to 1 Mo; C to 1 Si": 1, "C to 1 Mo and 2 Si; C to 4 Si": 1, "C to 1 Mo and 2 Si; C to 1 Si": 1}, "bonds_to_the_slab_Å": {"C–Mo": "1.94 to 2.58", "C–Si": "1.81 to 2.18"}, "to_the_nearest_other_copy_Å": "2.73 to 2.99", "mean_bader_charge_e": -1.72, "work_function_eV": 3.55, "largest_move_of_a_slab_atom_Å": 1.5, "the_last_copy_is_bonded": "C to 1 Mo and 2 Si; C to 1 Si", "the_last_copy's_wavenumbers_cm-1": "232 367 381 625 691 770 1179 1458 2963", "structure_Å": "C 1.09 8.84 0.10; C 0.22 8.04 0.92; H 0.65 7.67 1.87; C 4.99 5.14 -0.13; C 4.08 4.43 0.83; H 4.59 4.00 1.71; C 6.10 9.73 3.12; C 6.06 10.07 4.29; H 6.05 10.40 5.31; C 1.14 5.28 0.58; C 0.69 4.09 1.18; H 1.38 3.54 1.85; C 8.11 8.44 -0.07; C 7.11 7.83 0.87; H 7.54 7.36 1.78; C 4.28 0.94 2.50; C 3.58 0.77 3.47; H 2.93 0.58 4.31; C 8.69 0.75 0.20; C 9.50 1.83 0.64; H 9.97 1.82 1.63; C 8.72 5.31 2.09; C 8.48 5.00 3.24; H 8.28 4.73 4.26; C 6.95 3.23 0.65; C 6.53 2.56 1.69; H 6.80 2.61 2.74; C 10.85 4.44 0.12; C 11.08 5.86 0.58; H 11.08 6.02 1.67; C 11.83 2.38 2.45; C 11.94 1.96 3.58; H 12.01 1.55 4.57; C 10.49 8.28 2.57; C 9.87 8.11 3.60; H 9.30 7.94 4.49; C 1.96 1.75 -0.12; C 1.22 0.85 0.79; H 0.89 1.25 1.76; C 2.52 5.54 3.21; C 2.37 5.50 4.42; H 2.22 5.47 5.48; C 3.60 7.27 1.01; C 4.33 7.88 1.97; H 4.23 7.60 3.04"}}, {"copies": 16, "per_nm²": 12.9, "mean_of_all_copies_eV": {"rev-vdW-DF2": 3.8, "r²SCAN+rVV10": 4.18, "optB88-vdW": 3.71, "RPBE": 4.5}, "in_rev-vdW-DF2": {"copies_by_their_bonds": {"C to 1 Si": 7, "C to 1 Mo and 1 Si; C to 1 Mo and 2 Si": 3, "C to 1 Mo and 2 Si; C to 1 Si": 2, "C to 1 Mo and 1 Si; C to 3 Si": 1, "C to 1 Mo and 1 Si; C to 1 Mo and 3 Si": 1, "C to 1 Mo and 2 Si; C to 1 Mo and 3 Si": 1, "C to 2 Si": 1}, "bonds_to_the_slab_Å": {"C–Mo": "2.15 to 2.66", "C–Si": "1.81 to 2.41"}, "to_the_nearest_other_copy_Å": "2.71 to 3.07", "mean_bader_charge_e": -1.52, "work_function_eV": 3.54, "largest_move_of_a_slab_atom_Å": 1.51, "the_last_copy_is_bonded": "C to 1 Si", "the_last_copy's_wavenumbers_cm-1": "146 187 248 318 498 659 691 1986 3319", "structure_Å": "C 7.98 7.52 0.08; C 7.38 8.81 0.47; H 7.72 9.24 1.43; C -0.83 8.95 2.23; C -0.61 9.10 3.42; H -0.46 9.24 4.48; C 8.41 6.64 2.99; C 8.16 6.81 4.18; H 7.92 6.96 5.21; C 2.05 0.97 -0.11; C 3.01 1.84 0.51; H 3.39 1.64 1.51; C 8.71 1.05 -0.08; C 9.73 1.91 0.44; H 10.14 1.72 1.44; C 11.40 3.52 2.32; C 10.60 3.81 3.19; H 9.87 4.11 3.92; C 2.25 4.64 0.69; C 1.14 4.16 1.39; H 0.71 4.90 2.08; C 5.12 8.98 2.35; C 5.09 8.99 3.57; H 5.05 8.98 4.64; C -2.17 6.55 0.94; C -0.95 6.33 1.48; H -0.73 6.06 2.51; C 1.65 7.46 0.04; C 1.27 8.85 0.42; H 1.40 9.11 1.48; C 4.46 6.55 0.91; C 5.66 6.19 1.40; H 5.90 5.85 2.41; C 4.75 3.60 2.38; C 4.01 3.76 3.33; H 3.32 3.94 4.14; C 8.49 4.70 0.62; C 7.68 3.69 1.22; H 8.19 2.76 1.47; C 2.17 6.70 2.93; C 1.89 6.90 4.10; H 1.64 7.07 5.12; C 6.23 1.27 1.13; C 6.31 1.29 2.38; H 6.36 1.41 3.44; C -0.04 1.26 1.85; C -0.21 0.32 2.61; H -0.34 -0.54 3.24"}}, {"copies": 18, "per_nm²": 14.5, "mean_of_all_copies_eV": {"rev-vdW-DF2": 4.16, "r²SCAN+rVV10": 4.55, "optB88-vdW": 4.08, "RPBE": 4.85}, "in_rev-vdW-DF2": {"copies_by_their_bonds": {"C to 1 Si": 11, "C to 1 Mo and 2 Si; C to 1 Mo and 3 Si": 5, "C to 1 Mo and 2 Si; C to 3 Si": 1, "C to 1 Mo and 1 Si; C to 1 Si": 1}, "bonds_to_the_slab_Å": {"C–Mo": "1.95 to 2.64", "C–Si": "1.83 to 2.38"}, "to_the_nearest_other_copy_Å": "2.55 to 2.89", "mean_bader_charge_e": -1.41, "work_function_eV": 3.35, "largest_move_of_a_slab_atom_Å": 1.54, "the_last_copy_is_bonded": "C to 1 Mo and 1 Si; C to 1 Si", "the_last_copy's_wavenumbers_cm-1": "281 327 378 484 522 575 889 1529 3143", "structure_Å": "C 1.71 6.12 2.27; C 1.34 6.61 3.32; H 1.04 7.02 4.26; C 9.24 5.99 2.17; C 9.67 6.23 3.28; H 10.01 6.42 4.28; C 3.17 0.62 2.92; C 3.29 0.73 4.12; H 3.43 0.93 5.17; C 1.49 7.50 -0.08; C 1.28 8.80 0.59; H 1.62 8.81 1.65; C 9.61 3.15 1.76; C 9.54 3.00 2.96; H 9.53 2.90 4.03; C 3.10 3.46 1.84; C 2.93 3.75 3.02; H 2.84 3.99 4.05; C 6.49 0.09 1.96; C 6.37 0.05 3.17; H 6.34 0.07 4.24; C 12.91 -0.17 1.83; C 12.84 -0.03 3.04; H 12.82 0.09 4.10; C 1.70 1.01 0.05; C 1.14 2.33 0.51; H 1.44 2.61 1.53; C 4.80 4.41 -0.03; C 4.17 5.65 0.57; H 4.41 5.88 1.61; C 8.02 7.52 -0.12; C 7.55 8.80 0.47; H 7.81 8.97 1.51; C 6.39 6.37 1.81; C 6.35 6.40 3.03; H 6.36 6.45 4.10; C 8.09 1.15 -0.07; C 7.53 2.40 0.49; H 7.71 2.59 1.55; C 5.71 2.98 2.41; C 6.13 3.27 3.51; H 6.45 3.54 4.50; C 9.07 -0.26 2.44; C 9.56 -0.04 3.53; H 9.93 0.16 4.52; C -2.22 4.94 -0.15; C -0.89 4.69 0.54; H -0.75 5.06 1.57; C -0.56 2.79 2.64; C -0.20 3.11 3.76; H 0.09 3.38 4.76; C -1.50 7.50 0.51; C -1.08 7.97 1.66; H -1.08 7.57 2.67"}}], "denser_layers": "The search stopped once further copies bound over 3.5 eV more weakly than a lone one on PET-MAD. Beyond 15 in the cell further copies bind over 3.5 eV more weakly than a lone one in rev-vdW-DF2, so those rows are forced packings. A real layer may saturate well before that, or take up more by rebuilding the face further.", "lower_structures": ["In rev-vdW-DF2, with 16 in the cell, a start in which two copies came within bonding distance ended 1.80 eV a cell lower, so that layer is at best metastable.", "In rev-vdW-DF2, with 18 in the cell, a start in which two copies came within bonding distance ended 2.00 eV a cell lower, so that layer is at best metastable."], "doubts": ["Some of these results are doubtful; see the notes after them."], "notes_on_the_results": {"doubts": ["With 1, 3, 6, 7, 9, 10, 12, 15, 16, 18 in the cell, atoms of the slab move by up to 1.5 Å, which the listed structures don't show. So those energies include a lifting of atoms or a rebuilding of the face, which wasn't searched for itself. They can lie several eV a cell above the lowest, so no further copy's energy is listed between such a row and the next."]}, "run_times": ["a search for a fragment's layers with the learned potential PET-MAD (138 atoms): 6,228 s on 16 vCPUs (AMD EPYC).", "anneals by molecular dynamics, and relaxations with a learned potential, and not DFT, 10 runs (87 to 138 atoms): 105 to 129 s each on one shared H100.", "relaxations with a learned potential, and not DFT, 10 runs (87 to 138 atoms): 1 to 3 s each on one shared H100.", "rev-vdW-DF2 relaxation of a slab in our DFT code, 35 runs (84 to 138 atoms): 23 to 496 s each on 16 vCPUs (AMD EPYC, Intel Xeon).", "rev-vdW-DF2 single point on a slab in our DFT code, with a search for lower electronic states, 12 runs (84 to 138 atoms): 18 to 528 s each on 16 vCPUs (AMD EPYC).", "r²SCAN+rVV10 single point on a slab in our DFT code, with a search for lower electronic states, 11 runs (84 to 138 atoms): 123 to 345 s each on 16 vCPUs (AMD EPYC, Intel Xeon).", "optB88-vdW single point on a slab in our DFT code, with a search for lower electronic states, 11 runs (84 to 138 atoms): 34 to 85 s each on 16 vCPUs (AMD EPYC).", "RPBE single point on a slab in our DFT code, with a search for lower electronic states, 11 runs (84 to 138 atoms): 23 to 67 s each on 16 vCPUs (AMD EPYC, Intel Xeon).", "rev-vdW-DF2 force constants of an adsorbate by finite differences in our DFT code, 10 runs (87 to 138 atoms): 343 to 430 s each on 16 vCPUs (AMD EPYC, Intel Xeon)."]}